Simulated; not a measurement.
{"material": "amorphous WO₃", "defect": "Ce in place of W", "method": "These results are calculated by density functional theory, in the hybrid HSE06 unless a key names another functional. The film is modelled by 6 periodic cells, with no surface, which were chosen from 7 for a low energy and a wide gap. First the learned potential PET-MAD-S 1.6 quenched them from the melt at about 70 K/ps, with springs to keep hot anions from pairing. r²SCAN then aged each by keeping whichever of over 100 local disturbances lowered it, and r²SCAN+rVV10 relaxed it to zero stress. Plain r²SCAN then relaxed its atoms once more. Each site is a random W atom of a cell. The film only relaxes about the defect, and isn't melted or annealed with it, so an impurity that was there during growth may be bonded otherwise. Our plane-wave PAW DFT code relaxed each charge at fixed volume and spin, first in r²SCAN (500 eV) from distorted starts and from the neighbouring charges' structures, and then in HSE06 (450 eV) from the best of those, at Γ. Spin–orbit coupling and zero-point motion are left out. Charged cells have Kumagai and Oba's correction, and vertical levels that of Gake et al., both in our own code, with the film's dielectric constants from perturbation theory in r²SCAN, at Γ in one to three of its cells.", "known_error": "In our tests, mostly on vacancies, H and main-group guests in oxides and nitrides, a site's thermodynamic level in HSE06 moved by 0.05 eV in VASP at the same structures (root mean square), by 0.2 in a cell four times as large, and by 0.2 with 60% more starts, which moved a mean of six sites by 0.1. Most hardly moved, and a few by 1 eV or more. Those starts moved HSE06's vertical levels by 0.4 eV, and formation energies in both HSE06 and r²SCAN by 0.2, apart from two sites in Si₃N₄. Where we compared them, HSE06's gaps of such cells lay from about 1.5 eV under measured ones (SiO₂ and AlN) to about 1 over (Nb₂O₅), so whether a level near an edge is in a real film's gap isn't settled.", "check_against_measurements": "In HSE06, eleven vertical levels in amorphous oxides were 0.9 eV from measured absorption, photoemission and detrapping energies (root mean square), which misses our bar of 0.6, though an absorption also has the attraction that these leave out. The error in a change was 1.2 eV, against 2.1 for predicting none. HSE06's thermodynamic levels in two silicate glasses failed against redox potentials in melts: under 80% of pairs were in order, and changes were worse than predicting none. A melt compensates each charge and these cells don't, and the errors follow the defect's charge, by about 1 eV for each unit.", "warnings": [], "definitions": "A level is the Fermi level at which two relaxed charges are equal in energy, whatever barrier lies between them. A vertical level keeps the atoms of its first charge, and has no attraction between electron and hole. Each method's edges are its own highest filled and lowest empty levels of the same cell with nothing added. They can be tail states, and they and the film's own traps can lie on the miscoordinated atoms that a fast quench leaves. U is the level at which a charge gains an electron less that at which it loses one. It is given only at sites where every carrier is on or beside the defect, and the spin on the Ce changes in both steps with no bond between anions made or broken, so its mean needn't be the difference of the mean levels. A carrier counts as spread if under about half of it lies in a sphere of 15 atoms' volume. So small a cell can't hold a shallow, hydrogen-like state. A state with no unpaired electron is spin-restricted. Each method has its own state of each charge, which is the lowest that it found, except that one with a spread carrier has to be 0.7 eV lower to count, and one with a carrier trapped elsewhere 0.5 eV. Charges that weren't tried can be lower, as the film itself can trap further carriers. A bond is any contact within 0.45 Å of the covalent radii's sum that no third atom bridges at over 80°. Formation energies have the Fermi level at the method's own valence edge, and exchange atoms with fcc Ce and bcc W. They leave out what the glass itself gained, where undoing the defect shows a gain. If the Ce held all the change, its formal valence would be the charge plus 6.", "charges_tried": ["0", "−1", "−2", "−3"], "sites": 6, "levels": [{"charges": "0/−1", "above_valence_edge_in_hse06_ev": {"mean": 2.36, "standard_deviation": 0.15, "sites": 6}, "below_conduction_edge_in_hse06_ev": {"mean": 1.41, "standard_deviation": 0.18, "sites": 6}, "above_valence_edge_by_site_in_hse06_ev": [2.42, 2.28, 2.09, 2.42, 2.46, 2.48], "above_valence_edge_where_all_carriers_are_on_or_beside_the_defect_in_hse06_ev": {"mean": 2.34, "standard_deviation": 0.16, "sites": 5}, "above_valence_edge_in_r2scan_ev": {"mean": 1.6, "standard_deviation": 0.29, "sites": 6}, "notes_on_hse06": ["At 2 of the 6 sites the spin changes on the atoms beside the Ce, and hardly on the Ce itself.", "At 1 of the 6 sites a carrier lies mainly on the film's atoms beyond the defect's first neighbours at charge 0 and −1, in a trap that the film has anyway or that the defect made."]}, {"charges": "−1/−2", "above_valence_edge_in_hse06_ev": {"mean": 1.29, "standard_deviation": 0.08, "sites": 6}, "below_conduction_edge_in_hse06_ev": {"mean": 2.47, "standard_deviation": 0.17, "sites": 6}, "above_valence_edge_by_site_in_hse06_ev": [1.38, 1.32, 1.34, 1.18, 1.31, 1.21], "above_valence_edge_where_all_carriers_are_on_or_beside_the_defect_in_hse06_ev": {"mean": 1.29, "standard_deviation": 0.09, "sites": 5}, "above_valence_edge_in_r2scan_ev": {"mean": 0.49, "standard_deviation": 0.2, "sites": 6}, "notes_on_hse06": ["At 2 of the 6 sites the spin changes on the atoms beside the Ce, and hardly on the Ce itself.", "At 1 of the 6 sites a carrier lies mainly on the film's atoms beyond the defect's first neighbours at charge −1, in a trap that the film has anyway or that the defect made."]}, {"charges": "−2/−3", "above_valence_edge_in_hse06_ev": {"mean": 3.04, "standard_deviation": 0.42, "sites": 6}, "below_conduction_edge_in_hse06_ev": {"mean": 0.73, "standard_deviation": 0.38, "sites": 6}, "above_valence_edge_by_site_in_hse06_ev": [2.89, 3.16, 3.2, 3.16, 2.28, 3.52], "above_valence_edge_where_all_carriers_are_on_or_beside_the_defect_in_hse06_ev": {"mean": 2.87, "standard_deviation": 0.41, "sites": 4}, "above_valence_edge_in_r2scan_ev": {"mean": 2.48, "standard_deviation": 0.26, "sites": 6}, "notes_on_hse06": ["At 2 of the 6 sites a carrier lies mainly on the film's atoms beyond the defect's first neighbours at charge −3, in a trap that the film has anyway or that the defect made."]}, {"charges": "0/−2", "above_valence_edge_in_hse06_ev": {"mean": 1.82, "standard_deviation": 0.07, "sites": 6}, "below_conduction_edge_in_hse06_ev": {"mean": 1.94, "standard_deviation": 0.15, "sites": 6}, "above_valence_edge_by_site_in_hse06_ev": [1.9, 1.8, 1.71, 1.8, 1.89, 1.84], "above_valence_edge_where_all_carriers_are_on_or_beside_the_defect_in_hse06_ev": {"mean": 1.81, "standard_deviation": 0.07, "sites": 5}, "above_valence_edge_in_r2scan_ev": {"mean": 1.04, "standard_deviation": 0.08, "sites": 6}, "notes_on_hse06": ["At 1 of the 6 sites a carrier lies mainly on the film's atoms beyond the defect's first neighbours at charge 0, in a trap that the film has anyway or that the defect made."]}], "vertical_levels": [{"from_charge": "0", "to_charge": "−1", "above_valence_edge_in_hse06_ev": {"mean": 3.61, "standard_deviation": 0.29, "sites": 4}, "below_conduction_edge_in_hse06_ev": {"mean": 0.21, "standard_deviation": 0.2, "sites": 4}, "above_valence_edge_by_site_in_hse06_ev": [3.61, 4.01, 3.34, 3.46, null, null], "notes_on_hse06": ["At 1 of the 6 sites it lies within the conduction band.", "At 2 of the 6 sites there is no value, as a carrier lay away from the defect, the orbital nearest the gap wasn't the defect's, the changed state wasn't found on it, or a calculation failed. The mean leaves such sites out."]}, {"from_charge": "−1", "to_charge": "0", "above_valence_edge_in_hse06_ev": {"mean": 1.06, "standard_deviation": 0.29, "sites": 2}, "below_conduction_edge_in_hse06_ev": {"mean": 2.67, "standard_deviation": 0.11, "sites": 2}, "above_valence_edge_by_site_in_hse06_ev": [1.27, null, 0.85, null, null, null], "notes_on_hse06": ["At 4 of the 6 sites there is no value, as a carrier lay away from the defect, the orbital nearest the gap wasn't the defect's, the changed state wasn't found on it, or a calculation failed. The mean leaves such sites out."]}, {"from_charge": "−1", "to_charge": "−2", "above_valence_edge_in_hse06_ev": {"mean": 3.12, "standard_deviation": 0.19, "sites": 3}, "below_conduction_edge_in_hse06_ev": {"mean": 0.73, "standard_deviation": 0.15, "sites": 3}, "above_valence_edge_by_site_in_hse06_ev": [null, 3.34, null, 2.96, null, 3.07], "notes_on_hse06": ["At 3 of the 6 sites there is no value, as a carrier lay away from the defect, the orbital nearest the gap wasn't the defect's, the changed state wasn't found on it, or a calculation failed. The mean leaves such sites out."]}, {"from_charge": "−2", "to_charge": "−3", "above_valence_edge_in_hse06_ev": {"mean": 4.17, "standard_deviation": 0.13, "sites": 4}, "below_conduction_edge_in_hse06_ev": {"mean": -0.36, "standard_deviation": 0.07, "sites": 4}, "above_valence_edge_by_site_in_hse06_ev": [4.13, 4.27, null, 4.29, 4.0, null], "notes_on_hse06": ["At 4 of the 6 sites it lies within the conduction band.", "At 2 of the 6 sites there is no value, as a carrier lay away from the defect, the orbital nearest the gap wasn't the defect's, the changed state wasn't found on it, or a calculation failed. The mean leaves such sites out."]}, {"from_charge": "−3", "to_charge": "−2", "above_valence_edge_in_hse06_ev": {"mean": 1.66, "standard_deviation": 0.48, "sites": 4}, "below_conduction_edge_in_hse06_ev": {"mean": 2.15, "standard_deviation": 0.34, "sites": 4}, "above_valence_edge_by_site_in_hse06_ev": [1.68, 2.06, null, 1.91, 0.97, null], "notes_on_hse06": ["At 2 of the 6 sites there is no value, as a carrier lay away from the defect, the orbital nearest the gap wasn't the defect's, the changed state wasn't found on it, or a calculation failed. The mean leaves such sites out."]}], "states_in_hse06": [{"charge": "0", "sites_by_where_its_carriers_lie": {"on or beside the defect": 5, "some trapped elsewhere in the film": 1}, "sites_where_it_is_the_lowest_of_the_charges_tried_somewhere_in_the_gap": 6, "sites_by_unpaired_electrons": {"0": 6}, "sites_with_a_new_bond_between_anions": {"O–O": 6}, "the_guests_spin_and_bonds_are_of": "the 5 of these sites with no carrier elsewhere", "bonds_of_the_added_Ce": {"O": {"mean_number": 6.2, "mean_length_angstrom": 2.31}}, "formation_energy_in_r2scan_ev": {"mean": -0.86, "standard_deviation": 0.42, "sites": 6}}, {"charge": "−1", "sites_by_where_its_carriers_lie": {"on or beside the defect": 5, "some trapped elsewhere in the film": 1}, "sites_where_it_is_the_lowest_of_the_charges_tried_somewhere_in_the_gap": 0, "sites_by_unpaired_electrons": {"1": 6}, "sites_by_element_with_most_spin": {"O": 4, "Ce": 2}, "sites_with_a_new_bond_between_anions": {"O–O": 2}, "the_guests_spin_and_bonds_are_of": "the 5 of these sites with no carrier elsewhere", "spin_on_the_added_Ce_where_the_state_has_unpaired_electrons": {"mean": 0.46, "standard_deviation": 0.5, "sites": 5}, "bonds_of_the_added_Ce": {"O": {"mean_number": 6.2, "mean_length_angstrom": 2.33}}, "formation_energy_in_r2scan_ev": {"mean": 0.74, "standard_deviation": 0.47, "sites": 6}}, {"charge": "−2", "sites_where_it_is_the_lowest_of_the_charges_tried_somewhere_in_the_gap": 6, "sites_by_unpaired_electrons": {"0": 6}, "bonds_of_the_added_Ce": {"O": {"mean_number": 6.3, "mean_length_angstrom": 2.32}}, "formation_energy_in_r2scan_ev": {"mean": 1.23, "standard_deviation": 0.39, "sites": 6}}, {"charge": "−3", "sites_by_where_its_carriers_lie": {"on or beside the defect": 4, "some trapped elsewhere in the film": 2}, "sites_where_it_is_the_lowest_of_the_charges_tried_somewhere_in_the_gap": 6, "sites_by_unpaired_electrons": {"1": 6}, "sites_by_element_with_most_spin": {"Ce": 4, "W": 2}, "the_guests_spin_and_bonds_are_of": "the 4 of these sites with no carrier elsewhere", "spin_on_the_added_Ce_where_the_state_has_unpaired_electrons": {"mean": 0.99, "standard_deviation": 0.01, "sites": 4}, "bonds_of_the_added_Ce": {"O": {"mean_number": 7.2, "mean_length_angstrom": 2.48}}, "formation_energy_in_r2scan_ev": {"mean": 3.72, "standard_deviation": 0.52, "sites": 6}}], "film": {"cells": 6, "atoms_in_a_cell": {"O": 81, "W": 27}, "atoms_of_all_its_cells_by_number_of_bonds_in_r2scan": {"O": {"1": 110, "2": 355, "3": 20, "4": 1}, "W": {"4": 9, "5": 70, "6": 83}}, "density_in_r2scan_rvv10_g_per_cm3": 5.28, "static_dielectric_constant_in_r2scan": 15.91, "electronic_dielectric_constant_in_r2scan": 3.56, "gap_in_hse06_ev": 3.77, "gap_in_r2scan_ev": 2.71, "cells_found_to_trap_one_hole_stably_with_nothing_added_in_hse06": "6 of 6", "level_of_that_hole_above_valence_edge_in_hse06_ev": {"mean": 0.99, "standard_deviation": 0.1, "sites": 6}, "cells_found_to_trap_one_electron_stably_with_nothing_added_in_hse06": "6 of 6", "level_of_that_electron_above_valence_edge_in_hse06_ev": {"mean": 3.38, "standard_deviation": 0.18, "sites": 6}}, "run_times": ["a batch of r²SCAN relaxations in our DFT code, 147 runs (108 atoms): 14 to 6,387 s each on 16 vCPUs (AMD EPYC, Intel Xeon).", "a batch of HSE06 relaxations in our DFT code, 54 runs (108 atoms): 72 to 32,645 s each on 16 vCPUs (AMD EPYC, Intel Xeon).", "a batch of HSE06 single points in our DFT code, 6 runs (108 atoms): 315 to 29,319 s each on 16 vCPUs (AMD EPYC)."]}